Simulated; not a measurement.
{"formula": "Y4Zr3O12", "space_group": "P1", "property": "effective masses", "method": {"name": "r²SCAN without spin–orbit coupling or phonons, as the bare bands' conductivity masses, averaged over each edge's carriers at 300 K", "program": "The DFT code and BoltzTraP2 26.3.1", "known_error": "We have no test on bands as narrow as its holes', whose masses depend strongly on the functional, and whose real carriers often hop as small polarons, while in our tests the electrons' masses of 12 semiconductors were 8% off HSE06's."}, "notes": ["A carrier's mass is the harmonic mean over directions.", "The distance to the next band is the least at one k-point, among the states within 0.1 eV of the edge.", "Coordinates of k are in the reciprocal axes of the conventional cell.", "The remaining notes are on the crystal's structure and ground state.", "The gap in r²SCAN is typically 20 to 30% too narrow, by our tests."], "caution": "Some of these results are doubtful; see the notes after them.", "values": {"electron_mass_mₑ": 2.5, "electron_masses_by_direction_mₑ": {"at 21° from a": 1.7, "at 42° from b": 2.6, "at 35° from the normal to the ac plane": 5.3}, "electron_density_of_states_mass_mₑ": 2.8, "effective_density_of_conduction_states_at_300_K_per_cm3": 1.2e+20, "conduction_bottom_at": "zone-boundary point k = (−0.5, 0.5, 0.5)", "distance_to_the_next_conduction_band_eV": 0.2, "hole_mass_mₑ": 7.6, "hole_masses_by_direction_mₑ": {"at 31° from the normal to the ab plane": 5.8, "at 40° from b": 8.6, "at 42° from the normal to the bc plane": 9.3}, "hole_density_of_states_mass_mₑ": 16, "effective_density_of_valence_states_at_300_K_per_cm3": 1.5e+21, "valence_top_at": "Γ", "distance_to_the_next_valence_band_eV": 0.0}, "structure": {"cell": {"a": 6.373, "b": 6.394, "c": 6.392, "alpha": 98.85, "beta": 99.26, "gamma": 99.69}, "sites": [["Y", "1a", 0, 0, 0], ["Y", "1a", 0.0912, 0.2527, 0.5551], ["Y", "1a", 0.3928, 0.7812, 0.7246], ["Y", "1a", 0.5581, 0.0796, 0.2558], ["Zr", "1a", 0.3122, 0.5295, 0.1651], ["Zr", "1a", 0.7021, 0.3934, 0.8627], ["Zr", "1a", 0.8401, 0.7004, 0.4696], ["O", "1a", 0.0188, 0.3544, 0.954], ["O", "1a", 0.106, 0.9509, 0.679], ["O", "1a", 0.1141, 0.5733, 0.4223], ["O", "1a", 0.2724, 0.2283, 0.2738], ["O", "1a", 0.2769, 0.8077, 0.0493], ["O", "1a", 0.3815, 0.4461, 0.8044], ["O", "1a", 0.5209, 0.783, 0.4239], ["O", "1a", 0.6262, 0.0795, 0.9188], ["O", "1a", 0.6447, 0.4837, 0.1815], ["O", "1a", 0.7534, 0.3165, 0.5493], ["O", "1a", 0.7715, 0.7043, 0.7838], ["O", "1a", 0.8764, 0.9546, 0.2981]], "relaxed_in": "r²SCAN", "starting_structure": "a calculated one from the Materials Project"}, "ground_state": {"method": "r²SCAN", "program": "dft", "energy_above_hull_meV_per_atom": 7, "magnetic_order": "none"}, "notes_on_the_results": {"notes": ["A check of the slopes at some points suggests that the interpolation makes the holes about 13% too heavy.", "The remaining notes are on the crystal's structure and ground state.", "The crystal lies 7 meV per atom above another structure of this formula, one from the Materials Project in space group P-1."]}, "run_times": {"this_property": ["r²SCAN single point with band energies, 5 runs (19 atoms, 48 k-points): from 17 s (bands at 122 k-points) to 39 s (bands at 297 k-points) on 16 vCPUs (AMD EPYC), summing to 2.5 min.", "BoltzTraP2, band interpolation and Boltzmann transport (19 atoms, 10 bands, 514 irreducible k-points): 12 s on 4 vCPUs (AMD EPYC).", "Together these used 41 vCPU-minutes."]}}